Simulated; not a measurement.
{"formula": "Ba2TiSe4", "space_group": "P2_1/m", "property": "Seebeck coefficient against doping and temperature", "of": {"carriers": "holes"}, "method": {"name": "Boltzmann equation at a constant relaxation time, on HSE06's bands with spin–orbit coupling, as our own script fitted them to its levels and r²SCAN's", "program": "The DFT code and BoltzTraP2 26.3.1", "known_error": "In our only tests with gaps over 1 eV in r²SCAN, on three oxides and TiCoSb, whose gaps reach 2.2 eV, it fell short of all 14 measured coefficients, typically by a third."}, "notes": ["BoltzTraP2 interpolated the bands from 322 k-points that symmetry leaves distinct, and misses further points near the edges by about 1 meV.", "Each mass is that of one parabolic band with as many holes and the same conductivity or Seebeck coefficient.", "While one sign of carrier conducts, the coefficient depends on how the relaxation time changes with energy, and not on its length. The second set of values has scattering in proportion to the density of states, which in doped crystals missed measurements by more, nearly always falling short, and sometimes had the wrong sign.", "The highest power factor is sought among the dopings of 10¹⁷ to 10²¹ per cm³ that give the coefficient the carriers' own sign, and leave the Fermi level within 0.5 eV of the gap.", "Doping only moves the Fermi level in the static crystal's bands, which is crude at 10²¹ per cm³. Phonon drag and polarons are left out, and whether the crystal can be so doped or so heated isn't calculated.", "The remaining notes are on the crystal's structure and ground state.", "The gap in r²SCAN+rVV10 is typically 20 to 30% too narrow, by our tests."], "caution": "Some of these results are doubtful; see the notes after them.", "values": {"net_doping_per_cm3": [1e+18, 1e+19, 1e+20, 1e+21], "seebeck_coefficient_microvolt_per_K": {"300 K": [622, 424, 232, 58], "600 K": [689, 490, 292, 97], "900 K": [720, 522, 323, 125]}, "seebeck_coefficient_with_scattering_by_density_of_states_microvolt_per_K": {"300 K": [572, 376, 194, 47], "600 K": [659, 461, 265, 74], "900 K": [693, 494, 296, 96]}, "seebeck_coefficient_by_axis_microvolt_per_K": {"best conducting": {"300 K": [627, 430, 236, 61], "600 K": [692, 494, 296, 100], "900 K": [723, 524, 326, 127]}, "second": {"300 K": [600, 403, 215, 46], "600 K": [671, 473, 276, 78], "900 K": [704, 506, 307, 110]}, "third": {"300 K": [604, 407, 217, 42], "600 K": [672, 474, 277, 81], "900 K": [714, 516, 318, 130]}}, "conductivity_over_relaxation_time_1e18_per_ohm_m_s": {"300 K": [0.025, 0.25, 2.5, 22], "600 K": [0.022, 0.22, 2.2, 19], "900 K": [0.019, 0.19, 1.9, 16]}, "conductivity_over_relaxation_time_by_axis_1e18_per_ohm_m_s": {"best conducting": {"300 K": [0.06, 0.6, 5.9, 56], "600 K": [0.055, 0.55, 5.5, 49], "900 K": [0.047, 0.47, 4.6, 40]}, "second": {"300 K": [0.013, 0.13, 1.2, 9.2], "600 K": [0.0099, 0.099, 0.96, 7.4], "900 K": [0.0077, 0.076, 0.75, 5.8]}, "third": {"300 K": [0.0027, 0.027, 0.25, 1.9], "600 K": [0.0021, 0.021, 0.2, 1.5], "900 K": [0.0017, 0.017, 0.16, 1.3]}}, "fermi_level_below_the_valence_band_top_eV": {"300 K": [-0.12, -0.06, 0.0, 0.13], "600 K": [-0.3, -0.18, -0.06, 0.11], "900 K": [-0.5, -0.32, -0.13, 0.08]}, "conductivity_mass_in_electron_masses": {"300 K": [1.1, 1.1, 1.1, 1.3], "600 K": [1.3, 1.3, 1.3, 1.5], "900 K": [1.5, 1.5, 1.5, 1.8]}, "seebeck_mass_in_electron_masses": {"300 K": [2.7, 2.7, 2.7, 2.0], "600 K": [2.3, 2.3, 2.2, 1.7], "900 K": [1.9, 1.9, 1.9, 1.6]}, "highest_power_factor_over_relaxation_time_1e10_W_per_m_K2_s": {"300 K": 16, "600 K": 26, "900 K": 29}, "doping_at_that_power_factor_per_cm3": {"300 K": 3e+20, "600 K": 4e+20, "900 K": 5e+20}, "seebeck_coefficient_at_that_power_factor_microvolt_per_K": {"300 K": 154, "600 K": 178, "900 K": 191}, "gap_of_these_bands_eV": 2.67}, "structure": {"cell": {"a": 7.06, "b": 7.023, "c": 9.27, "beta": 109.28}, "sites": [["Ba", "2e", 0.2087, 0.25, 0.0408], ["Ba", "2e", 0.2935, 0.25, 0.5792], ["Ti", "2e", 0.791, 0.25, 0.2096], ["Se", "2e", 0.5793, 0.25, 0.3633], ["Se", "2e", 0.6269, 0.25, 0.9398], ["Se", "4f", 0.0157, 0.5088, 0.2754]], "relaxed_in": "r²SCAN+rVV10", "starting_structure": "a calculated one from the Alexandria database"}, "ground_state": {"method": "r²SCAN+rVV10", "program": "dft", "energy_above_hull_meV_per_atom": 0, "magnetic_order": "none"}, "notes_on_the_results": {"notes": ["The bands are r²SCAN's, corrected by a fit to HSE06's own levels at 48 k-points. Near the edges the fit misses a point that is left out of it by about 13 meV, on average.", "The bands have a gap of 2.67 eV, against a gap of 2.15 eV in r²SCAN with spin–orbit coupling.", "Within 0.3 eV of their top, the valence bands have maxima at a point near k = (0.43, 0, 0.25) (2 valleys). Here k is in the reciprocal axes of the conventional cell. Near the conduction band's bottom the fit misses one of HSE06's own levels by 47 meV. Valleys with a barrier of under 15 meV between them count as one.", "The values without an axis are for grains of all orientations side by side. In so low a symmetry the axes are the conductivity's principal ones, which are found anew at each doping and temperature. It can conduct under 5% as well along the third as it does at best, so the coefficient there is of little use."]}, "run_times": {"this_property": ["r²SCAN single point (14 atoms, 24 k-points): 26 s on 4 vCPUs (AMD EPYC).", "r²SCAN single point (14 atoms, 96 k-points): 11 s on 16 vCPUs (AMD EPYC).", "r²SCAN single point with band energies, 3 runs (14 atoms, 24 k-points): from 11 s (bands at 30 k-points) to 17 s (bands at 76 k-points) on 16 vCPUs (AMD EPYC), summing to 41 s.", "r²SCAN+SOC single point with band energies, 9 runs (14 atoms, 24 k-points): from 14 s (bands at 6 k-points) to 44 s (bands at 54 k-points) on 16 vCPUs (AMD EPYC), summing to 5.1 min.", "Gaussian-process model of a hybrid's correction to the bands, 4 runs: 3 to 5 s each on 4 vCPUs (AMD EPYC), summing to 15 s.", "HSE06+SOC single point with band energies, 6 runs (14 atoms, 12 k-points, light settings): from 91 s (bands at 6 k-points) to 2.7 min (bands at 9 k-points) on 32 vCPUs (Intel Xeon), summing to 11 min.", "BoltzTraP2, band interpolation and Boltzmann transport (14 atoms, 18 bands, 322 irreducible k-points): 5 s on 4 vCPUs (AMD EPYC).", "BoltzTraP2, band interpolation and search for valleys (14 atoms, 18 bands, 322 irreducible k-points): 3 s on 4 vCPUs (AMD EPYC).", "Together these used 7.7 vCPU-hours."]}}